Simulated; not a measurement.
{"material": "amorphous P₀.₇Si₀.₃O₂.₃₅ on Si₃Ge", "family": "amorphous insulators on silicon, germanium and other cubic channels", "design": {"channel": "Si3Ge", "host": "P", "guest": "Si", "share": 0.3, "nitrogen": 0}, "what": "one periodic stack of amorphous P₀.₇Si₀.₃O₂.₃₅ and Si₃Ge(001), with two interfaces", "formula": "Ge24O103P26Si75", "method": "A stack is periodic, with two abrupt interfaces on Si₃Ge(001), and has no native oxide, interlayer, hydrogen or fixed charge. The insulator has just enough extra anions to take the electrons of the faces' cut bonds. The channel is an unstrained, ordered cell of eight atoms, and not a random alloy. The insulator was melted and quenched between the faces by the learned potential PET-MAD, with every mass set to 25 u, under restraints that keep the channel whole, its back bonds free of anions, the anions apart and the film unpolarised. Then r²SCAN relaxed it for up to about eight steps at one k-point, with the channel's inner planes held, and lined up the two sides by the potentials at their atoms. The insulator's edges are medians over 5 cells of the glass alone, which PET-MAD quenched and r²SCAN relaxed. They are from PBE0 with 1/ε∞ of exact exchange, in one snapshot of PET-MAD's zero-point and 300 K vibrations. The channel's edges are HSE06's at r²SCAN's lattice, with the valence edge raised as spin–orbit coupling raises r²SCAN's. The code is our DFT code, but for the channel's lattice and spin–orbit shift and the glass's ε∞, which are VASP's.", "check_against_measurements": {"summary": "This method failed its check, against internal photoemission from one group on 12 channels and photoemission from seven groups on silicon. Between channels, a change in the insulator's conduction edge over the channel's valence edge was 0.68 eV off (root mean square), where 0.5 was allowed and predicting no change gives 0.70. A change of insulator was 0.69 eV off for electrons, against 0.64, and 0.87 for holes, against 0.92. Without silica, both were about twice as far off as predicting no change. Against internal photoemission, the conduction edges of insulators other than silica lay 0.5 eV too low on silicon, on average, and 0.5 eV too high on germanium. Barriers for holes were 0.7 eV too high on average, and Al₂O₃'s and HfO₂'s on silicon 0.9 to 2.3 eV too high. Nine of the alloy channels weren't compared, SiGe among them. The channel's gap, which the barrier for electrons subtracts, is unchecked, as are the density, the permittivity and the bonds.", "properties": {}}, "caveats": ["The potential feels no long-range field, and it sets where the ions near the interface end up, and so the interface's dipole. Melting eight pairs again in r²SCAN moved their mean barriers by up to 0.7 eV, and the standard errors leave that out.", "A stack has a gap if r²SCAN gives it over 0.3 eV at its one k-point. The others are averaged in, and the mean is unsound if they are the majority.", "By our own rule, a cell is partly crystallised if its cations' strongest Bragg peak is over half a perfect crystal's. Glassy ones have 0.15 to 0.4 of it, and some lie between.", "The hybrid's gaps of these glasses can miss those of real films by about 2 eV either way. Silica's is 9.9 eV against a measured 8.9 (Afanas'ev and Stesmans, 2000)."], "this_stack": {"electron_barrier_ev": 2.227, "hole_barrier_ev": 6.56, "r2scan_gap_at_one_k_point_ev": 1.243}, "mean_of_all_stacks": {"electron_barrier_ev": null, "hole_barrier_ev": null, "percent_with_a_gap": 40.0}, "partly_crystallised": false, "strongest_bragg_peak_of_the_cations": 0.2, "mean_atom_of_the_channel_faces": {"bonds_to_insulator_anions": 2.125, "bonds_to_insulator_cations": 0.0, "bonds_along_the_face": 0.0, "share_with_under_four_bonds": 0.0}, "largest_force_left_ev_angstrom": 0.074, "quench_ps": 13.8, "structure_from_learned_potential": {"lattice_angstrom": [[10.99, 0.0, 0.0], [0.0, 10.99, 0.0], [0.0, 0.0, 34.83]], "sites_fractional": [["Si", 0.9861, 0.0275, 0.3999], ["Si", 0.2268, 0.2087, 0.3964], ["Si", 0.0378, 0.5216, 0.3966], ["Si", 0.235, 0.7319, 0.3907], ["Si", 0.5182, 0.0282, 0.3895], ["Si", 0.7211, 0.2297, 0.3865], ["Si", 0.5126, 0.5219, 0.3922], ["Si", 0.7987, 0.7937, 0.3991], ["Ge", 0.1289, 0.3671, 0.3582], ["Si", 0.3725, 0.128, 0.3529], ["Ge", 0.1146, 0.8848, 0.3593], ["Si", 0.3726, 0.6233, 0.3525], ["Ge", 0.6226, 0.385, 0.3526], ["Si", 0.8747, 0.1296, 0.3524], ["Ge", 0.6327, 0.8711, 0.3586], ["Si", 0.8883, 0.6349, 0.3598], ["Si", 0.0012, 0.2535, 0.3155], ["Ge", 0.2478, 0.9964, 0.3158], ["Si", 0.0038, 0.7532, 0.3165], ["Ge", 0.2491, 0.4946, 0.3151], ["Si", 0.4979, 0.2537, 0.3147], ["Ge", 0.7499, 0.9983, 0.3149], ["Si", 0.5029, 0.7507, 0.3166], ["Ge", 0.7608, 0.5098, 0.3168], ["Si", 0.1236, 0.1264, 0.2761], ["Si", 0.3764, 0.3736, 0.2761], ["Si", 0.1236, 0.6264, 0.2761], ["Si", 0.3764, 0.8736, 0.2761], ["Si", 0.6236, 0.1264, 0.2761], ["Si", 0.8764, 0.3736, 0.2761], ["Si", 0.6236, 0.6264, 0.2761], ["Si", 0.8764, 0.8736, 0.2761], ["Si", 0.9986, 0.0014, 0.2375], ["Si", 0.2514, 0.2486, 0.2375], ["Si", 0.9986, 0.5014, 0.2375], ["Si", 0.2514, 0.7486, 0.2375], ["Si", 0.4986, 0.0014, 0.2375], ["Si", 0.7514, 0.2486, 0.2375], ["Si", 0.4986, 0.5014, 0.2375], ["Si", 0.7514, 0.7486, 0.2375], ["Ge", 0.1236, 0.3736, 0.1981], ["Si", 0.3764, 0.1264, 0.1981], ["Ge", 0.1236, 0.8736, 0.1981], ["Si", 0.3764, 0.6264, 0.1981], ["Ge", 0.6236, 0.3736, 0.1981], ["Si", 0.8764, 0.1264, 0.1981], ["Ge", 0.6236, 0.8736, 0.1981], ["Si", 0.8764, 0.6264, 0.1981], ["Si", 0.9986, 0.2486, 0.1578], ["Ge", 0.2514, 0.0014, 0.1578], ["Si", 0.9986, 0.7486, 0.1578], ["Ge", 0.2514, 0.5014, 0.1578], ["Si", 0.4986, 0.2486, 0.1578], ["Ge", 0.7514, 0.0014, 0.1578], ["Si", 0.4986, 0.7486, 0.1578], ["Ge", 0.7514, 0.5014, 0.1578], ["Si", 0.1236, 0.1264, 0.1183], ["Si", 0.3764, 0.3736, 0.1183], ["Si", 0.1236, 0.6264, 0.1183], ["Si", 0.3764, 0.8736, 0.1183], ["Si", 0.6236, 0.1264, 0.1183], ["Si", 0.8764, 0.3736, 0.1183], ["Si", 0.6236, 0.6264, 0.1183], ["Si", 0.8764, 0.8736, 0.1183], ["Si", 0.0031, 0.9956, 0.0813], ["Si", 0.2505, 0.2508, 0.0803], ["Si", 0.997, 0.5051, 0.0777], ["Si", 0.2515, 0.7486, 0.0786], ["Si", 0.4984, 0.0001, 0.0775], ["Si", 0.7492, 0.2506, 0.0798], ["Si", 0.4952, 0.5057, 0.0798], ["Si", 0.7489, 0.7505, 0.0784], ["Ge", 0.127, 0.3775, 0.0401], ["Si", 0.3703, 0.1275, 0.0398], ["Ge", 0.1024, 0.8533, 0.0401], ["Si", 0.3956, 0.646, 0.0392], ["Ge", 0.6138, 0.3693, 0.0413], ["Si", 0.8827, 0.127, 0.0447], ["Ge", 0.6189, 0.8668, 0.0362], ["Si", 0.8745, 0.6338, 0.037], ["Si", 0.0207, 0.2257, 0.0047], ["Ge", 0.2144, 0.0112, 0.0058], ["Si", 0.9453, 0.7577, 0.9847], ["Ge", 0.2826, 0.4943, 0.0043], ["Si", 0.4695, 0.2727, 0.0003], ["Ge", 0.7751, 0.9909, 0.0032], ["Si", 0.559, 0.745, 0.9799], ["Ge", 0.7253, 0.512, 0.0013], ["O", 0.089, 0.6014, 0.9016], ["O", 0.237, 0.5621, 0.5532], ["P", 0.0347, 0.6653, 0.6212], ["P", 0.9136, 0.3977, 0.9441], ["O", 0.9948, 0.1361, 0.5455], ["P", 0.3145, 0.988, 0.8658], ["Si", 0.6881, 0.0784, 0.522], ["O", 0.3659, 0.6566, 0.6064], ["O", 0.606, 0.6047, 0.9808], ["O", 0.1413, 0.7227, 0.596], ["O", 0.6853, 0.5195, 0.458], ["Si", 0.0381, 0.6016, 0.8539], ["O", 0.0763, 0.4789, 0.5098], ["P", 0.1755, 0.8239, 0.7566], ["O", 0.5486, 0.7893, 0.7213], ["O", 0.5503, 0.3613, 0.4959], ["P", 0.5676, 0.6412, 0.8159], ["Si", 0.4224, 0.857, 0.4486], ["O", 0.7877, 0.4476, 0.9562], ["O", 0.2922, 0.8818, 0.752], ["O", 0.55, 0.7821, 0.8206], ["O", 0.399, 0.2218, 0.5751], ["O", 0.1066, 0.7449, 0.8506], ["O", 0.2294, 0.6374, 0.4844], ["O", 0.6946, 0.9382, 0.5098], ["O", 0.2939, 0.4181, 0.4987], ["O", 0.6545, 0.8098, 0.949], ["O", 0.9229, 0.111, 0.4442], ["O", 0.4899, 0.4287, 0.4294], ["O", 0.9816, 0.5983, 0.7312], ["Si", 0.5286, 0.9267, 0.8192], ["P", 0.6795, 0.1142, 0.8585], ["Si", 0.2714, 0.2809, 0.4797], ["O", 0.6917, 0.6026, 0.7078], ["O", 0.6218, 0.129, 0.4013], ["O", 0.0846, 0.8607, 0.7205], ["O", 0.4988, 0.9989, 0.9383], ["O", 0.3258, 0.1109, 0.8801], ["P", 0.4016, 0.3121, 0.7927], ["Si", 0.6589, 0.8077, 0.528], ["O", 0.5476, 0.1158, 0.5282], ["O", 0.5531, 0.7988, 0.4566], ["O", 0.9199, 0.7422, 0.6081], ["O", 0.3863, 0.951, 0.8288], ["O", 0.9921, 0.9904, 0.9107], ["O", 0.3764, 0.376, 0.9851], ["O", 0.0985, 0.2713, 0.8113], ["P", 0.7834, 0.9648, 0.6793], ["O", 0.4842, 0.3823, 0.7691], ["O", 0.0767, 0.1858, 0.6628], ["O", 0.5682, 0.6202, 0.7706], ["O", 0.1402, 0.626, 0.4056], ["O", 0.082, 0.7115, 0.9659], ["P", 0.0539, 0.5875, 0.7659], ["O", 0.8183, 0.074, 0.8682], ["O", 0.8939, 0.603, 0.8654], ["O", 0.6296, 0.1565, 0.8977], ["O", 0.3686, 0.0024, 0.5523], ["P", 0.8413, 0.2083, 0.4605], ["Si", 0.6297, 0.8933, 0.7438], ["O", 0.1167, 0.1297, 0.9875], ["O", 0.0093, 0.4523, 0.4377], ["O", 0.6999, 0.6486, 0.8958], ["O", 0.9977, 0.6207, 0.8046], ["O", 0.5397, 0.2196, 0.9632], ["O", 0.9373, 0.286, 0.9705], ["O", 0.364, 0.8887, 0.4917], ["Si", 0.3858, 0.9058, 0.9399], ["O", 0.1247, 0.2711, 0.4794], ["O", 0.0884, 0.8753, 0.7899], ["O", 0.5802, 0.6416, 0.4101], ["O", 0.0575, 0.7303, 0.6628], ["O", 0.9538, 0.917, 0.8424], ["Si", 0.0278, 0.3811, 0.4776], ["Si", 0.7586, 0.7547, 0.9225], ["O", 0.0427, 0.9547, 0.6547], ["O", 0.172, 0.6845, 0.7609], ["O", 0.9179, 0.1069, 0.6145], ["P", 0.1542, 0.3903, 0.8115], ["O", 0.3874, 0.1824, 0.7995], ["O", 0.027, 0.5349, 0.6223], ["O", 0.8684, 0.7009, 0.9472], ["O", 0.1273, 0.4659, 0.772], ["O", 0.8757, 0.078, 0.6827], ["O", 0.7784, 0.2812, 0.4283], ["P", 0.415, 0.144, 0.5422], ["O", 0.3027, 0.2575, 0.4349], ["O", 0.7252, 0.7842, 0.7573], ["O", 0.2899, 0.7893, 0.5505], ["O", 0.7402, 0.1554, 0.4862], ["O", 0.7243, 0.0632, 0.9598], ["O", 0.9403, 0.3775, 0.9038], ["O", 0.9008, 0.3076, 0.486], ["P", 0.2102, 0.5319, 0.5085], ["O", 0.3415, 0.1749, 0.5048], ["O", 0.1761, 0.9623, 0.8503], ["P", 0.8947, 0.9657, 0.884], ["O", 0.4479, 0.9878, 0.4293], ["O", 0.2703, 0.9595, 0.961], ["P", 0.8866, 0.7929, 0.5661], ["O", 0.8963, 0.8969, 0.9845], ["P", 0.0838, 0.8709, 0.835], ["O", 0.515, 0.8243, 0.5434], ["O", 0.8034, 0.8619, 0.8923], ["P", 0.7569, 0.5613, 0.8647], ["O", 0.0083, 0.4985, 0.9623], ["P", 0.9869, 0.0953, 0.6539], ["P", 0.6312, 0.6681, 0.4561], ["O", 0.1181, 0.1114, 0.4069], ["P", 0.6402, 0.682, 0.7364], ["O", 0.5661, 0.9717, 0.7765], ["P", 0.1031, 0.5896, 0.9443], ["O", 0.2288, 0.5434, 0.9554], ["O", 0.5023, 0.594, 0.4769], ["O", 0.9269, 0.9313, 0.5708], ["O", 0.891, 0.9067, 0.41], ["O", 0.6149, 0.986, 0.8518], ["Si", 0.598, 0.106, 0.941], ["O", 0.6724, 0.1951, 0.8259], ["O", 0.3413, 0.8817, 0.8945], ["O", 0.9485, 0.7322, 0.5348], ["O", 0.7557, 0.7295, 0.4392], ["O", 0.7709, 0.0978, 0.5608], ["O", 0.2989, 0.3945, 0.8117], ["O", 0.6807, 0.6941, 0.5015], ["P", 0.909, 0.0738, 0.5702], ["P", 0.0149, 0.847, 0.6831], ["O", 0.7082, 0.625, 0.8257], ["O", 0.7316, 0.9443, 0.6416], ["O", 0.7261, 0.4342, 0.8673], ["P", 0.2688, 0.6747, 0.5792], ["O", 0.8768, 0.8521, 0.6912], ["O", 0.4792, 0.5684, 0.8362], ["O", 0.4302, 0.777, 0.9581], ["O", 0.3216, 0.784, 0.4255], ["O", 0.7446, 0.7937, 0.5666], ["P", 0.3887, 0.8752, 0.5343], ["O", 0.1235, 0.4818, 0.8443], ["O", 0.702, 0.9857, 0.7144], ["P", 0.5555, 0.4629, 0.469]]}, "structure_after_r2scan": {"lattice_angstrom": [[10.99, 0.0, 0.0], [0.0, 10.99, 0.0], [0.0, 0.0, 34.83]], "sites_fractional": [["Si", 0.0008, 0.0019, 0.3896], ["Si", 0.2143, 0.2017, 0.3969], ["Si", 0.0337, 0.5226, 0.3964], ["Si", 0.2374, 0.7224, 0.3904], ["Si", 0.5149, 0.03, 0.3905], ["Si", 0.721, 0.226, 0.3908], ["Si", 0.5132, 0.52, 0.3936], ["Si", 0.7998, 0.7934, 0.3987], ["Ge", 0.1218, 0.364, 0.3592], ["Si", 0.3698, 0.1302, 0.3543], ["Ge", 0.1275, 0.8701, 0.3546], ["Si", 0.3747, 0.6174, 0.3529], ["Ge", 0.6254, 0.3808, 0.3552], ["Si", 0.873, 0.1282, 0.3543], ["Ge", 0.6306, 0.8727, 0.3598], ["Si", 0.886, 0.6343, 0.3599], ["Si", 0.9971, 0.2506, 0.3155], ["Ge", 0.2522, 0.9994, 0.3145], ["Si", 0.0007, 0.7482, 0.315], ["Ge", 0.2469, 0.4915, 0.3153], ["Si", 0.4972, 0.2543, 0.3154], ["Ge", 0.7484, 0.9992, 0.3152], ["Si", 0.5027, 0.7498, 0.3168], ["Ge", 0.7588, 0.508, 0.317], ["Si", 0.1236, 0.1264, 0.2761], ["Si", 0.3764, 0.3736, 0.2761], ["Si", 0.1236, 0.6264, 0.2761], ["Si", 0.3764, 0.8736, 0.2761], ["Si", 0.6236, 0.1264, 0.2761], ["Si", 0.8764, 0.3736, 0.2761], ["Si", 0.6236, 0.6264, 0.2761], ["Si", 0.8764, 0.8736, 0.2761], ["Si", 0.9986, 0.0014, 0.2375], ["Si", 0.2514, 0.2486, 0.2375], ["Si", 0.9986, 0.5014, 0.2375], ["Si", 0.2514, 0.7486, 0.2375], ["Si", 0.4986, 0.0014, 0.2375], ["Si", 0.7514, 0.2486, 0.2375], ["Si", 0.4986, 0.5014, 0.2375], ["Si", 0.7514, 0.7486, 0.2375], ["Ge", 0.1236, 0.3736, 0.1981], ["Si", 0.3764, 0.1264, 0.1981], ["Ge", 0.1236, 0.8736, 0.1981], ["Si", 0.3764, 0.6264, 0.1981], ["Ge", 0.6236, 0.3736, 0.1981], ["Si", 0.8764, 0.1264, 0.1981], ["Ge", 0.6236, 0.8736, 0.1981], ["Si", 0.8764, 0.6264, 0.1981], ["Si", 0.9986, 0.2486, 0.1578], ["Ge", 0.2514, 0.0014, 0.1578], ["Si", 0.9986, 0.7486, 0.1578], ["Ge", 0.2514, 0.5014, 0.1578], ["Si", 0.4986, 0.2486, 0.1578], ["Ge", 0.7514, 0.0014, 0.1578], ["Si", 0.4986, 0.7486, 0.1578], ["Ge", 0.7514, 0.5014, 0.1578], ["Si", 0.1236, 0.1264, 0.1183], ["Si", 0.3764, 0.3736, 0.1183], ["Si", 0.1236, 0.6264, 0.1183], ["Si", 0.3764, 0.8736, 0.1183], ["Si", 0.6236, 0.1264, 0.1183], ["Si", 0.8764, 0.3736, 0.1183], ["Si", 0.6236, 0.6264, 0.1183], ["Si", 0.8764, 0.8736, 0.1183], ["Si", 0.0028, 0.995, 0.0811], ["Si", 0.2503, 0.2508, 0.0804], ["Si", 0.9976, 0.5041, 0.0785], ["Si", 0.2521, 0.748, 0.0783], ["Si", 0.499, 0.9997, 0.0784], ["Si", 0.7506, 0.249, 0.0806], ["Si", 0.4968, 0.5039, 0.0799], ["Si", 0.7488, 0.7509, 0.079], ["Ge", 0.1255, 0.3775, 0.0399], ["Si", 0.3718, 0.1259, 0.0405], ["Ge", 0.1046, 0.8544, 0.0391], ["Si", 0.3963, 0.6441, 0.0384], ["Ge", 0.6161, 0.3653, 0.0419], ["Si", 0.8829, 0.128, 0.0446], ["Ge", 0.6206, 0.8704, 0.037], ["Si", 0.8746, 0.6316, 0.0384], ["Si", 0.0217, 0.225, 0.0052], ["Ge", 0.2169, 0.013, 0.0068], ["Si", 0.9526, 0.7592, 0.9891], ["Ge", 0.2839, 0.4904, 0.0055], ["Si", 0.4716, 0.2699, 0.0018], ["Ge", 0.7767, 0.9914, 0.0041], ["Si", 0.5484, 0.7366, 0.9864], ["Ge", 0.7263, 0.51, 0.0041], ["O", 0.0923, 0.5961, 0.902], ["O", 0.2211, 0.5658, 0.5547], ["P", 0.0178, 0.6784, 0.6216], ["P", 0.9136, 0.3973, 0.9451], ["O", 0.9746, 0.1562, 0.5499], ["P", 0.3093, 0.9832, 0.8675], ["Si", 0.6616, 0.1014, 0.5268], ["O", 0.3453, 0.6628, 0.6089], ["O", 0.6053, 0.5984, 0.9836], ["O", 0.1249, 0.7297, 0.5962], ["O", 0.6754, 0.5297, 0.4624], ["Si", 0.0362, 0.6018, 0.8561], ["O", 0.0604, 0.4916, 0.5107], ["P", 0.1567, 0.8307, 0.756], ["O", 0.5294, 0.7698, 0.7243], ["O", 0.5293, 0.3853, 0.5023], ["P", 0.5672, 0.6318, 0.8166], ["Si", 0.4157, 0.8598, 0.4473], ["O", 0.7888, 0.4436, 0.9589], ["O", 0.2723, 0.8845, 0.7465], ["O", 0.5238, 0.768, 0.817], ["O", 0.3487, 0.215, 0.5801], ["O", 0.1115, 0.7405, 0.8507], ["O", 0.2208, 0.646, 0.4867], ["O", 0.6665, 0.9637, 0.5114], ["O", 0.2745, 0.4223, 0.4996], ["O", 0.6488, 0.8021, 0.9544], ["O", 0.8941, 0.1193, 0.4619], ["O", 0.4829, 0.4363, 0.433], ["O", 0.9505, 0.6182, 0.7332], ["Si", 0.5104, 0.914, 0.8189], ["P", 0.6626, 0.0982, 0.858], ["Si", 0.2481, 0.2844, 0.4809], ["O", 0.6858, 0.5984, 0.7061], ["O", 0.6196, 0.1261, 0.405], ["O", 0.0511, 0.8699, 0.7239], ["O", 0.4953, 0.9943, 0.9411], ["O", 0.3281, 0.1074, 0.8794], ["P", 0.38, 0.3104, 0.7855], ["Si", 0.6443, 0.8267, 0.527], ["O", 0.5232, 0.1337, 0.5387], ["O", 0.5499, 0.8094, 0.4553], ["O", 0.9027, 0.7525, 0.608], ["O", 0.3685, 0.941, 0.8284], ["O", 0.9754, 0.0018, 0.9117], ["O", 0.3788, 0.3732, 0.9866], ["O", 0.0845, 0.2761, 0.8074], ["P", 0.7543, 0.9671, 0.6774], ["O", 0.4681, 0.3702, 0.761], ["O", 0.0342, 0.2066, 0.6728], ["O", 0.5824, 0.6016, 0.7719], ["O", 0.1393, 0.6228, 0.4071], ["O", 0.0845, 0.7093, 0.966], ["P", 0.0291, 0.5997, 0.7662], ["O", 0.802, 0.0569, 0.8645], ["O", 0.893, 0.6114, 0.8681], ["O", 0.6208, 0.1423, 0.8975], ["O", 0.3459, 0.0026, 0.5518], ["P", 0.8178, 0.2255, 0.4691], ["Si", 0.6077, 0.8826, 0.7432], ["O", 0.1185, 0.1297, 0.9881], ["O", 0.9983, 0.458, 0.4381], ["O", 0.7009, 0.6404, 0.901], ["O", 0.9841, 0.6294, 0.8063], ["O", 0.54, 0.2164, 0.964], ["O", 0.9427, 0.2823, 0.9692], ["O", 0.3548, 0.8875, 0.491], ["Si", 0.3837, 0.9003, 0.9421], ["O", 0.1018, 0.2794, 0.4825], ["O", 0.0875, 0.8829, 0.7927], ["O", 0.5771, 0.6437, 0.4114], ["O", 0.0428, 0.7512, 0.6628], ["O", 0.9472, 0.9014, 0.8461], ["Si", 0.0077, 0.3924, 0.4789], ["Si", 0.7545, 0.749, 0.9288], ["O", 0.0199, 0.9758, 0.6594], ["O", 0.1508, 0.6912, 0.7597], ["O", 0.8985, 0.1249, 0.6181], ["P", 0.1371, 0.3963, 0.8068], ["O", 0.3579, 0.1848, 0.7961], ["O", 0.0088, 0.5492, 0.6269], ["O", 0.8702, 0.6998, 0.9513], ["O", 0.0967, 0.4738, 0.7691], ["O", 0.838, 0.084, 0.6844], ["O", 0.7634, 0.2873, 0.4329], ["P", 0.3839, 0.1488, 0.5461], ["O", 0.281, 0.2543, 0.4371], ["O", 0.7146, 0.7829, 0.7552], ["O", 0.2773, 0.7905, 0.5508], ["O", 0.705, 0.1985, 0.4959], ["O", 0.7236, 0.059, 0.9597], ["O", 0.9354, 0.3842, 0.9041], ["O", 0.8765, 0.3368, 0.491], ["P", 0.1951, 0.5381, 0.5091], ["O", 0.3221, 0.1828, 0.5073], ["O", 0.1661, 0.96, 0.8558], ["P", 0.8811, 0.9603, 0.886], ["O", 0.4362, 0.9927, 0.4295], ["O", 0.2658, 0.9558, 0.9613], ["P", 0.8735, 0.8127, 0.5664], ["O", 0.8959, 0.8963, 0.9855], ["P", 0.0795, 0.8679, 0.8379], ["O", 0.5011, 0.8315, 0.5446], ["O", 0.7941, 0.8566, 0.8968], ["P", 0.7572, 0.5665, 0.8672], ["O", 0.0095, 0.4966, 0.9632], ["P", 0.955, 0.1131, 0.6587], ["P", 0.6269, 0.6777, 0.4561], ["O", 0.1097, 0.0971, 0.4082], ["P", 0.6351, 0.6724, 0.7363], ["O", 0.5479, 0.9616, 0.7762], ["P", 0.105, 0.5866, 0.9454], ["O", 0.2302, 0.5392, 0.9558], ["O", 0.4931, 0.6115, 0.4782], ["O", 0.9144, 0.9483, 0.5759], ["O", 0.9023, 0.9008, 0.4093], ["O", 0.5968, 0.9685, 0.8522], ["Si", 0.5952, 0.1003, 0.9425], ["O", 0.6496, 0.177, 0.8251], ["O", 0.3414, 0.8785, 0.8957], ["O", 0.9409, 0.7571, 0.5354], ["O", 0.7539, 0.7342, 0.4397], ["O", 0.7502, 0.1058, 0.5654], ["O", 0.2816, 0.4045, 0.8012], ["O", 0.6745, 0.713, 0.5017], ["P", 0.8891, 0.0899, 0.5733], ["P", 0.9919, 0.8611, 0.6844], ["O", 0.7037, 0.6429, 0.8303], ["O", 0.7087, 0.949, 0.6389], ["O", 0.7298, 0.4388, 0.8636], ["P", 0.2535, 0.6786, 0.5798], ["O", 0.8522, 0.8587, 0.6898], ["O", 0.4851, 0.5486, 0.8355], ["O", 0.4262, 0.7721, 0.96], ["O", 0.3151, 0.7832, 0.4258], ["O", 0.7325, 0.8151, 0.5658], ["P", 0.3741, 0.8773, 0.5335], ["O", 0.1173, 0.4839, 0.8413], ["O", 0.6664, 0.9756, 0.7113], ["P", 0.5425, 0.4781, 0.4727]]}, "definitions": "The barrier for holes is the channel's valence edge less the insulator's, and that for electrons is the insulator's conduction edge less the channel's. By our own rule, the glass's valence edge passes over one filled level for every 20 anions, which in oxides usually puts it 0.2 to 0.7 eV under the highest, and with nitrogen can put it further. Its conduction edge passes over up to as many empty levels that are spread over fewer than ten atoms.", "notes_on_the_results": {"why_null": "Most of this design's stacks have no gap, so charge can cross their interfaces and pin the line-up. The mean barriers are left null, as are those of each stack with no gap."}, "run_times": ["r²SCAN and HSE06 on the channel's crystal in our DFT code (8 atoms): 120 s on 16 vCPUs (Intel Xeon).", "melt, quench and vibrations of the glass with PET-MAD, 6 runs (114 atoms): 2,326 to 2,442 s each on 4 vCPUs (AMD EPYC).", "r²SCAN relaxation of the glass in our DFT code, 5 runs (114 atoms): 423 to 877 s each on 16 vCPUs (AMD EPYC, Intel Xeon).", "levels of the glass in our DFT code, once with HSE06 and twice with dielectric-dependent PBE0, 5 runs (114 atoms): 280 to 1,039 s each on 16 vCPUs (AMD EPYC, Intel Xeon).", "r²SCAN relaxation of the glass in our DFT code, with no result: 3,830 s on 16 vCPUs (AMD EPYC).", "melt and quench of the insulator on the channel with PET-MAD, 10 runs (228 atoms): 974 to 1,493 s each on 16 vCPUs (AMD EPYC).", "r²SCAN relaxation of the stack in our DFT code, 10 runs (228 atoms): 219 to 529 s each on 16 vCPUs (Intel Xeon)."]}